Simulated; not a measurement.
{"formula": "CsSb2O4(PO4)", "space_group": "C2/m", "property": "band gap", "method": {"name": "HSE06, without phonons or spin–orbit coupling, but for the values that name the coupling", "program": "dft", "known_error": "In our tests on crystals other than halides to which it gave 4 to 6 eV, HSE06 missed 14 measured band gaps by 0.4 eV on average, nearly always too narrow, and 28 edges of absorption by as much, either way."}, "notes": ["HSE06's band edges were sought on its k-mesh, at points where the ground state's bands lie at or near their edges, and where its own levels pointed to a narrower gap. So a place that symmetry doesn't fix is usually taken from those bands, and is only rough.", "The change that spin–orbit coupling makes to the gap is from HSE06 made self-consistent with it.", "Coordinates of k are in the reciprocal axes of the conventional cell."], "values": {"band_gap_eV": 4.14, "gap_type": "indirect", "valence_top_at": "near k = (0, 0.33, 0.5)", "conduction_bottom_at": "Γ", "least_direct_gap_eV": 4.25, "least_direct_gap_at": "Γ", "band_gap_with_spin_orbit_eV": 4.14, "least_direct_gap_with_spin_orbit_eV": 4.26}, "structure": {"cell": {"a": 18.278, "b": 7.196, "c": 13.759, "beta": 120.42}, "sites": [["Cs", "4i", 0.1115, 0, 0.4276], ["Cs", "4i", 0.1364, 0, 0.9146], ["Sb", "4i", 0.3732, 0, 0.2295], ["Sb", "4i", 0.451, 0, 0.7363], ["Sb", "8j", 0.2057, 0.2511, 0.2307], ["P", "4i", 0.3413, 0, 0.4375], ["P", "4i", 0.3928, 0, 0.0038], ["O", "4i", 0.161, 0, 0.1897], ["O", "4i", 0.2478, 0, 0.7251], ["O", "4i", 0.338, 0, 0.0601], ["O", "4i", 0.39, 0, 0.5644], ["O", "4i", 0.4038, 0, 0.3936], ["O", "4i", 0.4872, 0, 0.0928], ["O", "8j", 0.0351, 0.3217, 0.7401], ["O", "8j", 0.1188, 0.2943, 0.2705], ["O", "8j", 0.127, 0.3233, 0.068], ["O", "8j", 0.2065, 0.2973, 0.808], ["O", "8j", 0.2153, 0.3245, 0.6042]], "relaxed_in": "r²SCAN", "starting_structure": "a measured one from the Crystallography Open Database"}, "ground_state": {"method": "r²SCAN", "program": "dft", "energy_above_hull_meV_per_atom": 0, "band_gap_eV": 3.06, "band_gap_with_spin_orbit_eV": 3.07, "magnetic_order": "none"}, "run_times": {"this_property": ["HSE06 single point with band energies (48 atoms, 12 k-points, bands at 5 k-points): 49 s on 32 vCPUs (AMD EPYC).", "HSE06 single point with band energies (48 atoms, 9 k-points, bands at 2 k-points): 53 s on 16 vCPUs (AMD EPYC).", "HSE06+SOC single point with band energies (48 atoms, 9 k-points, bands at 2 k-points): 3.9 min on 32 vCPUs (AMD EPYC).", "Together these used 2.8 vCPU-hours."]}}